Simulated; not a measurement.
{"formula": "Na3Y2AcS6", "space_group": "C2/m", "property": "electric field gradients and quadrupole couplings", "method": {"name": "r²SCAN", "program": "dft", "known_error": "In our tests on 74 crystals, 83 quadrupole couplings of various elements lay typically 10% from the measured ones, and within 25% four times in five, though small ones can be far off."}, "notes": ["The gradients are for atoms at rest. Vzz is the tensor's principal value of largest size. A coupling is the size of eQVzz/h, for the isotope's tabulated quadrupole moment Q (Stone, IAEA, INDC(NDS)-0833, 2021). A site's number counts its element's sites in the structure's order.", "We haven't compared a gradient at Ac with measurement, so the known error doesn't cover it.", "The values leave out spin–orbit coupling.", "The remaining notes are on the crystal's structure and ground state.", "The gap in r²SCAN is typically 20 to 30% too narrow, by our tests."], "values": {"sites": {"Na1": {"Vzz_1e21_V_per_m2": -0.66, "asymmetry": 0.4, "Vzz_axis": "towards a neighbouring S", "isotope": "23Na", "quadrupole_coupling_size_MHz": 1.67, "highest_NQR_line_MHz": 0.856}, "Na2": {"Vzz_1e21_V_per_m2": 0.33, "asymmetry": 0.65, "Vzz_axis": "towards a neighbouring S", "isotope": "23Na", "quadrupole_coupling_size_MHz": 0.831, "highest_NQR_line_MHz": 0.444}, "Y": {"Vzz_1e21_V_per_m2": 1.27, "asymmetry": 0.28}, "Ac": {"Vzz_1e21_V_per_m2": 16.2, "asymmetry": 0.14}, "S1": {"Vzz_1e21_V_per_m2": -1.51, "asymmetry": 0.0, "isotope": "33S", "quadrupole_coupling_size_MHz": 2.54, "highest_NQR_line_MHz": 1.27}, "S2": {"Vzz_1e21_V_per_m2": -1.43, "asymmetry": 0.3, "isotope": "33S", "quadrupole_coupling_size_MHz": 2.39, "highest_NQR_line_MHz": 1.21}}}, "structure": {"cell": {"a": 7.116, "b": 12.334, "c": 7.059, "beta": 109.74}, "sites": [["Na", "2a", 0, 0, 0], ["Na", "4g", 0, 0.3328, 0], ["Y", "4h", 0, 0.1669, 0.5], ["Ac", "2d", 0, 0.5, 0.5], ["S", "4i", 0.225, 0, 0.7343], ["S", "8j", 0.2459, 0.1766, 0.2688]], "relaxed_in": "r²SCAN", "starting_structure": "a calculated one from the Alexandria database"}, "ground_state": {"method": "r²SCAN", "program": "dft", "energy_above_hull_meV_per_atom": 20, "magnetic_order": "none"}, "run_times": {"this_property": ["r²SCAN single point with electric field gradients (12 atoms, 135 k-points): 18 s on 4 vCPUs (Intel Xeon)."]}}